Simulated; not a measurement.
{"formula": "CaMn2F6", "space_group": "P4_2/mnm", "property": "dielectric response", "method": {"name": "r²SCAN+U (U = 1.7 eV on Mn) finite displacements for the vibrations and the Born charges, by forces and Berry phases, and HSE06 perturbation theory for the electronic permittivity, at 0 K, in its magnetic order", "program": "dft", "known_error": "In our tests of this method on magnetic insulators in which HSE06 gave a value, most of them with a U, the electronic permittivity was typically 5% from the measured one (12 crystals, whose mean errors reached 10%), and the static one typically 7% (15, many measured at room temperature, whose mean errors reached 21%)."}, "notes": ["Perturbation theory here doesn't take r²SCAN with spin, so the electronic permittivity is HSE06's, on the same structure.", "The indices and the reflectance, at normal incidence, hold well below the gap and above the vibrations, and the polarisability is by Clausius and Mossotti's relation. A single permittivity is a mean over directions, and the single index and the reflectance follow from the mean electronic permittivity. The principal indices are listed lowest first, and the birefringence is their spread.", "Tensors have x along a and y in the plane of a and b, and a Born tensor is that of the atom at its site's listed position, with a row for each direction of the field. An element's sites are numbered in the structure's order.", "The listed frequencies are harmonic, at Γ and transverse, with each degenerate set given once. Stability away from Γ wasn't calculated.", "The remaining notes are on the crystal's structure and ground state.", "In our tests on five chlorides and bromides, the gap in r²SCAN with a U was up to 1.5 eV too narrow. We have tested no fluoride, whose gap may be several eV too narrow.", "r²SCAN+U can choose the wrong magnetic order, or give one to a crystal that really has none."], "values": {"static_permittivity": 7.16, "electronic_permittivity": 2.16, "ionic_permittivity": 5.01, "refractive_index": 1.47, "principal_refractive_indices": [1.458, 1.458, 1.488], "birefringence": 0.03, "reflectance_below_the_gap": 0.036, "electronic_polarisability_Å3_per_formula_unit": 8.39, "static_permittivity_tensor": [[7.69, 0, 0], [0, 7.69, 0], [0, 0, 6.12]], "electronic_permittivity_tensor": [[2.13, 0, 0], [0, 2.13, 0], [0, 0, 2.21]], "born_charges_e": [{"site": "Ca", "mean": 2.37, "tensor": [[2.29, 0.14, 0], [0.14, 2.29, 0], [0, 0, 2.53]]}, {"site": "Mn", "mean": 2.31, "tensor": [[2.23, 0.15, 0], [0.15, 2.23, 0], [0, 0, 2.47]]}, {"site": "F1", "mean": -1.17, "tensor": [[-1.1, -0.36, 0], [-0.36, -1.1, 0], [0, 0, -1.32]]}, {"site": "F2", "mean": -1.16, "tensor": [[-1.14, -0.42, 0.06], [-0.42, -1.14, 0.06], [0.04, 0.04, -1.21]]}], "infrared_active_frequencies_cm-1": [81, 117, 152, 207, 250, 262, 290, 295, 334, 350, 363, 438], "permittivity_that_each_adds": [0.07, 0.61, 1.84, 0.01, 0.06, 0.02, 0.02, 1.17, 0.07, 0.48, 0.64, 0.0], "other_optical_frequencies_cm-1": [44, 90, 103, 104, 120, 140, 168, 196, 196, 202, 209, 217, 242, 244, 288, 308, 313, 325, 343, 343, 364, 438, 443, 463, 464], "highest_polar_longitudinal_frequency_cm-1": 501}, "structure": {"cell": {"a": 4.986, "c": 10.163}, "sites": [["Ca", "2a", 0, 0, 0], ["Mn", "4e", 0, 0, 0.3328], ["F", "4f", 0.3154, 0.3154, 0], ["F", "8j", 0.3001, 0.3001, 0.3259]], "relaxed_in": "r²SCAN+U (U = 1.7 eV on Mn)", "starting_structure": "a calculated one from the Alexandria database"}, "ground_state": {"method": "r²SCAN+U", "program": "dft", "energy_above_hull_meV_per_atom": 32, "magnetic_order": "antiferromagnetic"}, "notes_on_the_results": {"notes": ["Of the 5.01 that the ions add to the mean permittivity, 1.84 comes from the vibration at 152 cm⁻¹ (kinetic energy 79% F and 17% Mn), 1.17 from that at 295 cm⁻¹ (62% F, 22% Mn and 16% Ca) and 0.64 from that at 363 cm⁻¹ (68% F and 30% Ca). The lowest vibration that adds 0.1 or more is at 117 cm⁻¹ (87% F), and adds 0.61. The polar vibrations' mean frequency, weighted by what each adds and taken over inverse squares, is 182 cm⁻¹. That leaves out those under 117 cm⁻¹, which together add only 0.07.", "The lowest optical vibration's kinetic energy is 100% F, and the highest one's 99% F.", "The structure's symmetry forbids piezoelectricity.", "For comparison, the crystal was relaxed again and calculated wholly in PBEsol, with a U of 3.9 eV on Mn. Its volume there is the same. Its gap on the k-mesh is then 4.06 eV. That gives a mean electronic permittivity of 2.34 and a static one of 7.63, with the lowest vibration at 50 cm⁻¹. That relaxation, and any run in PBEsol with phonons or Berry phases, count in this record's times, but not in its values."]}, "run_times": {"this_property": ["r²SCAN+U finite-difference Γ-point phonons with their ground state (18 atoms, 75 k-points, spin-polarised): 5.3 min on 16 vCPUs (Intel Xeon).", "r²SCAN+U single point with Berry-phase polarisation, 3 runs (18 atoms, 75 k-points, spin-polarised): 27 to 38 s each on 4 vCPUs (Intel Xeon), summing to 1.7 min.", "r²SCAN+U single point with Berry-phase polarisation, 10 runs (18 atoms, 75 k-points, spin-polarised): 9 to 37 s each on 16 vCPUs, summing to 3.6 min.", "HSE06 single point (18 atoms, 8 k-points, spin-polarised): 26 s on 16 vCPUs (Intel Xeon).", "HSE06 DFPT permittivity and Born charges with their ground state (18 atoms, 8 k-points, further k-points of its own for the field's response, spin-polarised): 5.8 min on 16 vCPUs (Intel Xeon).", "PBEsol+U single point, 2 runs (18 atoms, spin-polarised): 18 s (75 k-points) and 31 s (144 k-points) on 4 vCPUs (AMD EPYC).", "PBEsol+U relaxation (18 atoms, 75 k-points, spin-polarised, 4 steps): 11 s on 16 vCPUs (AMD EPYC).", "PBEsol+U single point with band energies (18 atoms, 144 k-points, bands at 46 k-points, spin-polarised): 22 s on 16 vCPUs (AMD EPYC).", "PBEsol+U single point with band energies (18 atoms, 144 k-points, bands at 15 k-points, spin-polarised): 44 s on 4 vCPUs (AMD EPYC).", "PBEsol+U DFPT Γ-point phonons, permittivity and Born charges with their ground state (18 atoms, 75 k-points, further k-points of its own for the field's response, spin-polarised): 3.2 min on 16 vCPUs (Intel Xeon).", "Together these used 5.3 vCPU-hours."]}}